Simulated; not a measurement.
{"formula": "RbPbCl3", "space_group": "Pm-3m", "property": "effective masses", "method": {"name": "r²SCAN+rVV10 without spin–orbit coupling or phonons, as the bare bands' conductivity masses, averaged over each edge's carriers at 300 K", "program": "The DFT code and BoltzTraP2 26.3.1"}, "notes": ["The distance to the next band is the least at one k-point, among the states within 0.1 eV of the edge.", "Spin–orbit coupling on its heavy atoms can change the masses markedly.", "The remaining notes are on the crystal's structure and ground state.", "Without spin–orbit coupling, the gap in r²SCAN+rVV10 of a halide of Tl or Pb is typically about 10% too narrow.", "With spin–orbit coupling a gap in r²SCAN+rVV10 is usually too narrow, so it needn't be nearer the real one than the gap without."], "caution": "Some of these results are doubtful; see the notes after them.", "structure": {"cell": {"a": 5.612}, "sites": [["Rb", "1a", 0, 0, 0], ["Pb", "1b", 0.5, 0.5, 0.5], ["Cl", "3c", 0, 0.5, 0.5]], "relaxed_in": "r²SCAN+rVV10", "starting_structure": "a calculated one from the Materials Cloud three-dimensional crystals database, as copied in the data set Massive Atomic Diversity"}, "values": {"electron_mass_mₑ": 0.33, "electron_density_of_states_mass_mₑ": 0.97, "effective_density_of_conduction_states_at_300_K_per_cm3": 2.4e+19, "conduction_bottom_at": "R", "distance_to_the_next_conduction_band_eV": 0.0, "hole_mass_mₑ": 0.21, "hole_density_of_states_mass_mₑ": 0.2, "effective_density_of_valence_states_at_300_K_per_cm3": 2.3e+18, "valence_top_at": "R", "distance_to_the_next_valence_band_eV": 2.3}, "ground_state": {"method": "r²SCAN+rVV10", "program": "dft", "energy_above_hull_meV_per_atom": 91, "magnetic_order": "none"}, "notes_on_the_results": {"notes": ["Three bands meet at the conduction bottom.", "The remaining notes are on the crystal's structure and ground state.", "Another structure of this formula, one built by analogy with a form of RbPbI₃, in space group Pnma, lies 72 meV per atom below the crystal."], "on_the_method": {"known_error": "Spin–orbit coupling takes much of this crystal's gap, so these masses can be far off, which our tests don't cover."}}, "run_times": {"this_property": ["r²SCAN+rVV10 single point with band energies, 4 runs (5 atoms, 54 k-points): from 7 s (bands at 1 k-point) to 16 s (bands at 114 k-points) on 4 vCPUs (AMD EPYC), summing to 46 s.", "r²SCAN+rVV10 single point with band energies, 3 runs (5 atoms, 54 k-points): from 6 s (bands at 200 k-points) to 9 s (bands at 320 k-points) on 16 vCPUs (AMD EPYC), summing to 21 s.", "BoltzTraP2, band interpolation and Boltzmann transport (5 atoms, 4 bands, 400 irreducible k-points): 16 s on 4 vCPUs (AMD EPYC).", "Together these used 9.7 vCPU-minutes."]}}